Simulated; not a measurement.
{"formula": "C26H34N2O4", "space_group": "P1", "property": "band gap", "method": {"name": "HSE06, without phonons or spin–orbit coupling, but for the values that name the coupling", "program": "dft", "known_error": "In our tests on crystals of molecules or rare-gas atoms, HSE06's gap was 2 to 4.6 eV narrower than our G₀W₀'s and 3.8 narrower than one measured band gap, though 0.3 above one edge of absorption."}, "notes": ["HSE06's band edges were sought on its k-mesh, at points where the ground state's bands lie at or near their edges, and where its own levels pointed to a narrower gap. So a place that symmetry doesn't fix is usually taken from those bands, and is only rough.", "Coordinates of k are in the reciprocal axes of the conventional cell."], "values": {"band_gap_eV": 5.63, "gap_type": "indirect, but nearly direct", "valence_top_at": "near k = (0, 0.25, −0.5)", "conduction_bottom_at": "zone-boundary point k = (0.5, 0, −0.5)", "least_direct_gap_eV": 5.64, "least_direct_gap_at": "zone-boundary point k = (0, 0.5, 0)", "band_gap_with_spin_orbit_eV": 5.63}, "structure": {"cell": {"a": 6.178, "b": 8.013, "c": 11.73, "alpha": 98.43, "beta": 94.82, "gamma": 96.66}, "sites": [["C", "1a", 0, 0, 0], ["C", "1a", -0.0009, 0.5571, 0.0017], ["C", "1a", 0.0786, 0.0418, 0.1164], ["C", "1a", 0.0977, 0.2776, 0.7997], ["C", "1a", 0.1145, 0.6983, 0.5633], ["C", "1a", 0.1543, 0.4689, 0.811], ["C", "1a", 0.1841, 0.7747, 0.6871], ["C", "1a", 0.192, 0.5383, 0.3836], ["C", "1a", 0.2051, 0.5579, 0.939], ["C", "1a", 0.2564, 0.6098, 0.4986], ["C", "1a", 0.3882, 0.4865, 0.0047], ["C", "1a", 0.4112, 0.0338, 0.4248], ["C", "1a", 0.4966, 0.6112, 0.1103], ["C", "1a", 0.4882, 0.0772, 0.5539], ["C", "1a", 0.6625, 0.1078, 0.0421], ["C", "1a", 0.6687, 0.2295, 0.5823], ["C", "1a", 0.6979, 0.9808, 0.8381], ["C", "1a", 0.7155, 0.2943, 0.7154], ["C", "1a", 0.7412, 0.1497, 0.1588], ["C", "1a", 0.7707, 0.4856, 0.7311], ["C", "1a", 0.7907, 0.0321, 0.9621], ["C", "1a", 0.8431, 0.6427, 0.3972], ["C", "1a", 0.8786, 0.199, 0.5277], ["C", "1a", 0.9073, 0.714, 0.512], ["C", "1a", 0.9494, 0.1166, 0.196], ["C", "1a", 0.9855, 0.5545, 0.3329], ["H", "1a", 0.0365, 0.6277, 0.0893], ["H", "1a", 0.0995, 0.9428, 0.9373], ["H", "1a", 0.1892, 0.9128, 0.7027], ["H", "1a", 0.2404, 0.0148, 0.1457], ["H", "1a", 0.2657, 0.69, 0.9325], ["H", "1a", 0.3021, 0.4683, 0.3337], ["H", "1a", 0.3035, 0.4881, 0.7677], ["H", "1a", 0.2665, 0.9382, 0.4087], ["H", "1a", 0.3446, 0.7412, 0.7145], ["H", "1a", 0.3213, 0.367, 0.031], ["H", "1a", 0.3681, 0.1475, 0.391], ["H", "1a", 0.3494, 0.1083, 0.6015], ["H", "1a", 0.379, 0.6465, 0.1713], ["H", "1a", 0.4161, 0.5961, 0.5396], ["H", "1a", 0.5123, 0.454, 0.9469], ["H", "1a", 0.5009, 0.1341, 0.0118], ["H", "1a", 0.5374, 0.9839, 0.3746], ["H", "1a", 0.5746, 0.7283, 0.0854], ["H", "1a", 0.5447, 0.9663, 0.5856], ["H", "1a", 0.5396, 0.027, 0.824], ["H", "1a", 0.5645, 0.2697, 0.7562], ["H", "1a", 0.6234, 0.555, 0.1564], ["H", "1a", 0.6024, 0.3347, 0.5469], ["H", "1a", 0.6407, 0.2091, 0.2205], ["H", "1a", 0.6782, 0.8429, 0.812], ["H", "1a", 0.6822, 0.6564, 0.3578], ["H", "1a", 0.7969, 0.7808, 0.5635], ["H", "1a", 0.8455, 0.1748, 0.4337], ["H", "1a", 0.8741, 0.6189, 0.9587], ["H", "1a", 0.9447, 0.0887, 0.5548], ["H", "1a", 0.9355, 0.4971, 0.2437], ["H", "1a", 0.9294, 0.427, 0.0078], ["H", "1a", 1.0038, 0.31, 0.5497], ["H", "1a", 1.0123, 0.1494, 0.2865], ["O", "1a", 0.0271, 0.7241, 0.7647], ["O", "1a", 0.2423, 0.19, 0.8197], ["O", "1a", 0.625, 0.5735, 0.7137], ["O", "1a", 0.8416, 0.0366, 0.7559], ["N", "1a", 0.8841, 0.2137, 0.7725], ["N", "1a", 0.9848, 0.5475, 0.7523]], "relaxed_in": "r²SCAN+rVV10", "starting_structure": "a measured one from the Crystallography Open Database"}, "ground_state": {"method": "r²SCAN+rVV10", "program": "dft", "energy_above_hull_meV_per_atom": 193, "band_gap_eV": 4.68, "magnetic_order": "none"}, "notes_on_the_results": {"notes": ["Spin–orbit coupling doesn't change the gap in r²SCAN on this structure, and so is taken not to change HSE06's."]}, "run_times": {"this_property": ["HSE06 single point with band energies (66 atoms, 12 k-points, bands at 10 k-points): 2.1 min on 16 vCPUs (Intel Xeon).", "r²SCAN single point, 2 runs (66 atoms): 15 s (18 k-points) and 30 s (80 k-points) on 16 vCPUs.", "r²SCAN single point with band energies, 2 runs (66 atoms, 18 k-points): 32 s (bands at 88 k-points) and 54 s (bands at 89 k-points) on 16 vCPUs.", "r²SCAN+SOC single point with band energies (66 atoms, 18 k-points, with a search for the band edges over many further k-points): 3.0 min on 16 vCPUs (Intel Xeon).", "Together these used 1.9 vCPU-hours.", "Of these, the runs added for a study of the band edges with spin–orbit coupling (methods run: r²SCAN, r²SCAN+SOC) used 83 vCPU-minutes.", "A calculation may also rest on runs that weren't added for it."]}}